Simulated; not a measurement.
{"formula": "C6H16Cl2GeN8", "space_group": "C2/c", "property": "electric field gradients and quadrupole couplings", "method": {"name": "r²SCAN+rVV10", "program": "dft", "known_error": "In our tests on 74 crystals, 83 quadrupole couplings of various elements lay typically 10% from the measured ones, and within 25% four times in five, though small ones can be far off."}, "notes": ["The gradients are for atoms at rest. Vzz is the tensor's principal value of largest size. A coupling is the size of eQVzz/h, for the isotope's tabulated quadrupole moment Q (Stone, IAEA, INDC(NDS)-0833, 2021). A site's number counts its element's sites in the structure's order.", "Our tests had no ²H, and no ¹⁴N in a molecule. Where water or a CH₃, NH₃ or NH₄ group turns, a measured coupling is an average, and can be far smaller.", "The remaining notes are on the crystal's structure and ground state.", "r²SCAN makes azides too stable beside N₂. So an azide can seem stable though the real one would release energy by giving off N₂.", "In a crystal of molecules, the gap in r²SCAN+rVV10 was typically 35 to 45% narrower than by G₀W₀ in our tests."], "caution": "Some of these results are doubtful; see the notes after them.", "values": {"sites": {"Ge": {"Vzz_1e21_V_per_m2": -5.58, "asymmetry": 0.16, "isotope": "73Ge", "quadrupole_coupling_size_MHz": 26.4, "highest_NQR_line_MHz": 4.4}, "C1": {"Vzz_1e21_V_per_m2": 3.15, "asymmetry": 0.3}, "C2": {"Vzz_1e21_V_per_m2": 3.58, "asymmetry": 0.02}, "C3": {"Vzz_1e21_V_per_m2": 3.85, "asymmetry": 0.12}, "N1": {"Vzz_1e21_V_per_m2": 7.74, "asymmetry": 0.52, "isotope": "14N", "quadrupole_coupling_size_MHz": 3.82, "highest_NQR_line_MHz": 3.37}, "N2": {"Vzz_1e21_V_per_m2": -0.91, "asymmetry": 0.63, "isotope": "14N", "quadrupole_coupling_size_MHz": 0.45, "highest_NQR_line_MHz": 0.408}, "N3": {"Vzz_1e21_V_per_m2": 2.78, "asymmetry": 0.94, "isotope": "14N", "quadrupole_coupling_size_MHz": 1.37, "highest_NQR_line_MHz": 1.35}, "N4": {"Vzz_1e21_V_per_m2": -4.52, "asymmetry": 0.18, "isotope": "14N", "quadrupole_coupling_size_MHz": 2.23, "highest_NQR_line_MHz": 1.77}, "H1": {"Vzz_1e21_V_per_m2": 2.7, "asymmetry": 0.06, "isotope": "2H", "quadrupole_coupling_size_MHz": 0.187, "highest_NQR_line_MHz": 0.143}, "H2": {"Vzz_1e21_V_per_m2": 2.67, "asymmetry": 0.08, "isotope": "2H", "quadrupole_coupling_size_MHz": 0.184, "highest_NQR_line_MHz": 0.142}, "H3": {"Vzz_1e21_V_per_m2": 2.73, "asymmetry": 0.08, "isotope": "2H", "quadrupole_coupling_size_MHz": 0.189, "highest_NQR_line_MHz": 0.145}, "H4": {"Vzz_1e21_V_per_m2": 2.63, "asymmetry": 0.07, "isotope": "2H", "quadrupole_coupling_size_MHz": 0.182, "highest_NQR_line_MHz": 0.14}, "H5": {"Vzz_1e21_V_per_m2": 2.84, "asymmetry": 0.08, "isotope": "2H", "quadrupole_coupling_size_MHz": 0.196, "highest_NQR_line_MHz": 0.151}, "H6": {"Vzz_1e21_V_per_m2": 2.67, "asymmetry": 0.09, "isotope": "2H", "quadrupole_coupling_size_MHz": 0.184, "highest_NQR_line_MHz": 0.142}, "H7": {"Vzz_1e21_V_per_m2": 2.7, "asymmetry": 0.08, "isotope": "2H", "quadrupole_coupling_size_MHz": 0.187, "highest_NQR_line_MHz": 0.144}, "H8": {"Vzz_1e21_V_per_m2": 2.85, "asymmetry": 0.1, "isotope": "2H", "quadrupole_coupling_size_MHz": 0.197, "highest_NQR_line_MHz": 0.152}, "Cl": {"Vzz_1e21_V_per_m2": 19.2, "asymmetry": 0.05, "Vzz_axis": "towards a neighbouring Ge", "isotope": "35Cl", "quadrupole_coupling_size_MHz": 38.0, "highest_NQR_line_MHz": 19.0}}}, "structure": {"cell": {"a": 8.318, "b": 13.149, "c": 12.175, "beta": 108.37}, "sites": [["Ge", "4e", 0, 0.148, 0.25], ["C", "8f", 0.0616, 0.0662, 0.8105], ["C", "8f", 0.1896, 0.4851, 0.7195], ["C", "8f", 0.2492, 0.0413, 0.4567], ["N", "8f", 0.0791, 0.1402, 0.1143], ["N", "8f", 0.0862, 0.2199, 0.0668], ["N", "8f", 0.0956, 0.293, 0.0189], ["N", "8f", 0.1694, 0.0267, 0.33], ["H", "8f", -0.005, 0.0658, 0.8747], ["H", "8f", 0.1064, 0.454, 0.1728], ["H", "8f", 0.1212, 0.4133, 0.7086], ["H", "8f", 0.1421, 0.1337, 0.8251], ["H", "8f", 0.1509, 0.0507, 0.4968], ["H", "8f", 0.1757, 0.4737, 0.0088], ["H", "8f", 0.171, 0.3914, 0.5283], ["H", "8f", 0.2376, 0.504, 0.8106], ["Cl", "8f", 0.2039, 0.2667, 0.3326]], "relaxed_in": "r²SCAN+rVV10", "starting_structure": "a measured one from the Crystallography Open Database"}, "ground_state": {"method": "r²SCAN+rVV10", "program": "dft", "energy_above_hull_meV_per_atom": 288, "magnetic_order": "none"}, "notes_on_the_results": {"notes": ["Among the atoms of Cl, Vzz lies along 2 different directions.", "By Löwdin's projections, Cl's p orbital along the axis of Vzz holds 1.60 electrons, and the two across it 1.95 each on average. These counts move charge from anions to cations, so they compare only between sites with like neighbours, and to about 0.03 electron. In our tests such counts followed large changes of a gradient, but not always those of about 10%.", "Where the asymmetry is near 1, Vzz's sign and axis say little."]}, "run_times": {"this_property": ["r²SCAN+rVV10 single point with electric field gradients (66 atoms, 63 k-points): 13 s on 16 vCPUs (AMD EPYC).", "r²SCAN+rVV10 single point (66 atoms, 63 k-points): 35 s on 16 vCPUs (Intel Xeon).", "Together these used 13 vCPU-minutes."]}}